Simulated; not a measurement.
{"formula": "LaAsS3", "space_group": "Pna2_1", "property": "orbital make-up of the electronic states", "method": {"name": "r²SCAN, with Löwdin's projections of the states", "program": "our DFT code", "known_error": "In our tests on 61 crystals, our DFT code and VASP agreed within 0.05 eV on a centre and 1 point on a share nine times in ten, but another choice of orbitals often changes a share by 10 to 60% of itself, and typically moves a centre by 0.1 eV, or by 0.3 for an early metal's d and 0.7 for a metal's p."}, "notes": ["Our DFT code projects the states on free atoms' orbitals, made orthogonal by Löwdin's method, and our own script averages over energy, so counts and shares are approximate.", "A shell's centre is the mean energy of the middle 80% of its filled states, over all its element's atoms, and its marks are the means around their 10% and 90% points. Its count includes its share of the bonds, so a formally empty shell has one too.", "Energies are from the valence-band top, and states are counted down to −12 eV, or −17 for La 5d, As 4s, As 4p and S 3p. A shell may have gaps between its marks, so its centre is a mean and needn't be a level. Weight in a distant band can pull a mark far out, and the centre too.", "The shares of the highest filled and the lowest empty state are means over any states that are degenerate with them. Those within 0.3 eV can differ, since a flatter band nearby can outweigh that state.", "The rest of the states lies in shells that aren't named, such as most elements' outer s, or in no orbital, as between the atoms. Most metals' empty p shells aren't projected on, so their neighbours' counts and shares take in part of that weight.", "The d shell of La is wide enough to take in part of the neighbours' states, so its weight in the filled states can be too high.", "The f shell of La is empty in the free atom, so its count is mixed in from other states, and its weight in the filled states depends much on the projection.", "r²SCAN puts the empty f levels of La too low, so their share of the lowest empty states can be too high.", "The remaining notes are on the crystal's structure and ground state.", "The gap in r²SCAN is typically 20 to 30% too narrow, by our tests."], "caution": "The crystal's structure or ground state is in some doubt; see the notes after the results.", "values": {"filled_shells": {"La 5d": {"electrons_per_atom": 1.6, "centre_eV": null, "lower_mark_eV": null, "upper_mark_eV": -1.6}, "La 4f": {"electrons_per_atom": 0.2, "centre_eV": -2.09, "lower_mark_eV": -4.1, "upper_mark_eV": -0.9}, "As 4s": {"electrons_per_atom": 1.8, "centre_eV": -10.34, "lower_mark_eV": -14.8, "upper_mark_eV": -1.4}, "As 4p": {"electrons_per_atom": 2.6, "centre_eV": null, "lower_mark_eV": null, "upper_mark_eV": -1.7}, "S 3p": {"electrons_per_atom": 4.6, "centre_eV": -2.83, "lower_mark_eV": -5.5, "upper_mark_eV": -1.2}}, "shares_within_0.3_eV_of_the_valence_band_top_percent": {"S 3p": 49, "As 4p": 23, "As 4s": 17, "La 5d": 7, "La 4f": 1, "the rest": 3}, "shares_within_0.3_eV_of_the_conduction_band_bottom_percent": {"La 5d": 28, "As 4p": 28, "S 3p": 17, "La 4f": 12, "As 4s": 4, "the rest": 11}, "shares_of_the_highest_filled_state_percent": {"S 3p": 45, "As 4p": 25, "As 4s": 18, "La 5d": 8, "La 4f": 1, "the rest": 3}, "shares_of_the_lowest_empty_state_percent": {"La 5d": 35, "As 4p": 26, "S 3p": 15, "La 4f": 7, "As 4s": 4, "the rest": 12}}, "structure": {"cell": {"a": 7.515, "b": 6.637, "c": 9.602}, "sites": [["La", "4a", 0.1109, 0.0406, 0], ["As", "4a", 0.0415, 0.5381, 0.2138], ["S", "4a", 0.0327, 0.3591, 0.4955], ["S", "4a", 0.1695, 0.8214, 0.3019], ["S", "4a", 0.2017, 0.8502, 0.6826]], "relaxed_in": "r²SCAN", "starting_structure": "a calculated one from the Alexandria database"}, "ground_state": {"method": "r²SCAN", "program": "our DFT code", "energy_above_hull_meV_per_atom": 39, "magnetic_order": "none"}, "notes_on_the_results": {"notes": ["Part of La 5d lies far down, among the s bands, which pull its lower mark down to −12.5 eV, and can pull its centre too, which comes out at −4.01 eV, so neither is given as a value.", "Part of As 4p lies far down, among the s bands, which pull its lower mark down to −12.8 eV, and can pull its centre too, which comes out at −5.35 eV, so neither is given as a value.", "The remaining notes are on the crystal's structure and ground state.", "Another structure of this formula, one built by analogy with a form of LaAsO₃, in space group P2_1/m, lies 33 meV per atom below the crystal."]}, "run_times": {"this_property": ["Our DFT code, r²SCAN single point with density of states (20 atoms, 48 k-points, 432-point k-mesh for the density of states): 78 s on 16 vCPUs (AMD EPYC)."]}}